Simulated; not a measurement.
{"material": "AlN with Cr on 16.7% of the cation sites, stress-free", "wanted": "its permittivity, stiffness and piezoelectric constants", "series": ["AlN with 8 X on cation sites, in a cell of 48 formula units, stress-free: the element X changes", "AlN with n Cr on cation sites, in a cell of 48 formula units, stress-free: the number n changes"], "method": "Plane-wave PAW DFT in our DFT code, at 0 K, in a neutral periodic cell of 48 formula units, Al40Cr8N48, with a smooth cutoff centred at 570 eV (510 in HSE06). Structures were searched with the learned potential PET-MAD, and relaxed on the forces of r²SCAN+rVV10. The cations are in one fixed quasi-random arrangement. The cell's a and c are relaxed, and it keeps its hexagonal shape. The moments of Cr start high and parallel, and there is no Hubbard U. Values in r²SCAN, PBEsol, LDA and HSE06 are each relaxed again in that functional, on its own lattice. Gaps are between the last filled and the first empty level on four k-points that include Γ, after a search for lower electronic states. Optical permittivities and Born charges are by perturbation theory, on k-points that our DFT code refines. The ions' harmonic response, the stiffness and the Berry phases are by finite differences on the k-point (¼, ¼, ¼), and in HSE06 on those four points.", "definitions": "Permittivities are relative and at fixed strain, stiffnesses are at fixed field, and piezoelectric constants are the proper ones. All are those of one domain, with no part from moving walls, hopping defects or a change of phase. Axis 3 is c, from a cation to the anion that it bonds along c, and the tensors are averaged about it. d33f = e33/C33 and e31f = e31 − e33·C13/C33 are a clamped film's, kt² = e33²/(e33² + ε₀·ε33·C33), and the sound speed is the longitudinal one at open circuit. The effective polar frequency is that at which one vibration with all the Born charges' strength would give the ions' part of the permittivity. The shifts are means along axis 3, for a field or a strain along it, and linearity is tested only there. Coordinations are Hoppe's effective ones.", "known_errors": ["Mean errors of r²SCAN+rVV10 against measurements at room temperature, with marks that were set beforehand: undoped wurtzites' stiffness, 5% on 15 values (mark 10%); undoped wurtzites' piezoelectric constants, 17% on 6 values (mark 20%); undoped wurtzites' static permittivity, 8% on 5 values (mark 15%); AlScN's stiffness, 5% on 14 values (mark 10%) and 8% on 6 changes with doping (mark 50%); AlScN's piezoelectric constants e, 10% on 11 values (mark 20%) and 22% on 2 changes with doping (mark 50%); AlScN's piezoelectric constants d, 13% on 7 values (mark 30%); d33 in wurtzite alloys other than AlScN, 57% on 4 values (mark 30%), which misses; their gain in d33, 37% on 6 changes with doping (mark 50%); AlN alloys' coupling, 36% on 7 values (mark 30%) and 65% on 2 changes with doping (mark 50%), which misses; AlN alloys' sound speed, 6% on 5 values (mark 7%) and 20% on 3 changes with doping (mark 50%); AlN alloys' static permittivity, 19% on 8 values (mark 20%); wurtzites' optical permittivity, 12% on 11 values (mark 10%) and 37% on 5 changes with doping (mark 50%), which misses.", "For AlN and its alloys alone, the sizes were off by these amounts: static permittivity −35 to +15% (9 values); constants e −13 to +24% (14 values); constants d −22 to +28% (9 values); coupling −4 to +94% (7 values); stiffness −16 to +14% (19 values); optical permittivity −6 to −3% (3 values).", "Most alloys' measured values are films' or resonators', and laboratories differ by up to about half, so that error may not all be the method's. Strained films, GaN's piezoelectric constants and hosts other than AlN, GaN and ZnO weren't checked against measurements.", "Against denser k-meshes, in three alloys, the semilocal permittivities, stiffnesses and e33 moved by 0.2% at most, and the shears' e by under 2%.", "In 8 polar cells VASP, along our DFT code's patterns of shifts, differed on average by 12.6% in the ions' part of ε33, 1.2% in e33 and 0.3% in C33.", "In 12 nitride alloys, the standard deviation between two or three quasi-random arrangements was 0 to 8% in e33, 1 to 12% in d33f and 0 to 5% in ε33."], "doubts": ["Some of these results are doubtful; see the notes after them."], "phases": {"wurtzite": {"static_permittivity_33": {"r²SCAN+rVV10": 13.22, "r²SCAN": 13.26, "HSE06": 10.61}, "static_permittivity_11": {"r²SCAN+rVV10": 11.63, "r²SCAN": 11.68, "HSE06": 9.54}, "optical_permittivity_33": {"r²SCAN+rVV10": 7.34, "r²SCAN": 7.33, "HSE06": 5.12}, "optical_permittivity_11": {"r²SCAN+rVV10": 6.38, "r²SCAN": 6.35, "HSE06": 5.12}, "e33_C_per_m2": {"r²SCAN+rVV10": 1.65, "r²SCAN": 1.59, "HSE06": 2.13}, "e31_C_per_m2": {"r²SCAN+rVV10": -0.5, "r²SCAN": -0.48, "HSE06": -0.61}, "e15_C_per_m2": {"r²SCAN+rVV10": -0.16, "r²SCAN": -0.15, "HSE06": -0.11}, "d33_pm_per_V": {"r²SCAN+rVV10": 8.9, "r²SCAN": 8.3, "HSE06": 11.7}, "d31_pm_per_V": {"r²SCAN+rVV10": -3.3, "r²SCAN": -3.1, "HSE06": -4.2}, "d15_pm_per_V": {"r²SCAN+rVV10": -1.5, "r²SCAN": -1.4, "HSE06": -1.0}, "d33f_pm_per_V": {"r²SCAN+rVV10": 5.76, "r²SCAN": 5.51, "HSE06": 7.71}, "e31f_C_per_m2": {"r²SCAN+rVV10": -1.28, "r²SCAN": -1.2, "HSE06": -1.63}, "thickness_coupling_kt2_percent": {"r²SCAN+rVV10": 7.5, "r²SCAN": 6.9, "HSE06": 14.8}, "C33_GPa": {"r²SCAN+rVV10": 286, "r²SCAN": 288, "HSE06": 276}, "C11_GPa": {"r²SCAN+rVV10": 327, "r²SCAN": 323, "HSE06": 303}, "C12_GPa": {"r²SCAN+rVV10": 190, "r²SCAN": 189, "HSE06": 215}, "C13_GPa": {"r²SCAN+rVV10": 135, "r²SCAN": 132, "HSE06": 133}, "C44_GPa": {"r²SCAN+rVV10": 108, "r²SCAN": 108, "HSE06": 112}, "sound_speed_along_c_km_per_s": {"r²SCAN+rVV10": 9.34, "r²SCAN": 9.35, "HSE06": 9.55}, "gap_eV": {"r²SCAN+rVV10": 0.3, "r²SCAN": 0.3, "PBEsol": 0.0, "LDA": 0.0, "HSE06": 1.74}, "lattice_constants_A": {"r²SCAN+rVV10": [3.141, 4.942], "r²SCAN": [3.144, 4.95], "PBEsol": [3.137, 4.969], "LDA": [3.111, 4.931], "HSE06": [3.149, 4.92]}, "no_value": {"PBEsol": "Its gap is under 0.3 eV, so no response was calculated.", "LDA": "Its gap is under 0.3 eV, so no response was calculated."}, "what_explains_them_in_r²SCAN+rVV10": {"c_over_a": 1.573, "mean_u": 0.3864, "least_and_most_buckling_of_a_column_A": [0.48, 0.59], "volume_per_cation_site_A3": 21.1, "density_g_per_cm3": 3.553, "by_element": {"Al": {"coordination": 4.0, "bond_A": 1.889, "bader_charge_e": 2.5, "born_charge_11_33_e": [2.68, 2.75], "shift_against_N_pm_per_MV_per_cm": 0.21, "shift_against_N_pm_per_percent_of_strain": 0.93}, "Cr": {"coordination": 4.0, "bond_A": 1.96, "bader_charge_e": 1.56, "born_charge_11_33_e": [2.06, 1.94], "shift_against_N_pm_per_MV_per_cm": 0.21, "shift_against_N_pm_per_percent_of_strain": 2.51}, "N": {"coordination": 4.0, "bond_A": 1.899, "bader_charge_e": -2.34, "born_charge_11_33_e": [-2.58, -2.62]}}, "largest_shear_stress_that_the_held_shape_leaves_GPa": 0.4, "moment_muB": 24.0, "effective_polar_frequency_11_33_per_cm": [606, 572], "ions'_part_of_the_permittivity_33": {"linear": 5.88, "between fields of ±1 MV/cm": 5.78}, "with_the_ions_clamped": {"e33_C_per_m2": -0.48, "C33_GPa": 435}, "ions'_part_of_e33_C_per_m2": {"linear": 2.13, "between strains of ±0.5%": 2.13}}}}, "changes": {"from": "AlN, stress-free", "the wurtzite phase's static permittivity along c": {"r²SCAN+rVV10": 4.07, "r²SCAN": 4.09, "HSE06": 1.46, "methods_agree_on_the_sign": "yes"}, "the wurtzite phase's e33, in C/m²": {"r²SCAN+rVV10": 0.14, "r²SCAN": 0.13, "HSE06": 0.6, "methods_agree_on_the_sign": "yes"}, "the wurtzite phase's d33 with its plane clamped, in pm/V": {"r²SCAN+rVV10": 1.84, "r²SCAN": 1.7, "HSE06": 3.69, "methods_agree_on_the_sign": "yes"}, "the wurtzite phase's thickness coupling kt², in %": {"r²SCAN+rVV10": 0.7, "r²SCAN": 0.5, "HSE06": 7.7, "methods_agree_on_the_sign": "yes"}, "the wurtzite phase's C33, in GPa": {"r²SCAN+rVV10": -98, "r²SCAN": -96, "HSE06": -105, "methods_agree_on_the_sign": "yes"}}, "r²SCAN+rVV10_structure_of_the_wurtzite_phase": {"cell_A": [[9.422, 0.0, 0.0], [0.0, 10.879, 0.0], [0.0, 0.0, 9.883]], "fractional_positions": {"Al": "0.0027 0.9993 0.0019; 0.1645 0.2484 0.0007; 0.0003 0.1643 0.2523; 0.1636 0.4122 0.2520; 0.9973 0.0012 0.5026; 0.1648 0.2483 0.5026; 0.9978 0.1657 0.7510; 0.1591 0.4118 0.7527; 0.0011 0.5004 0.0006; 0.1669 0.7505 0.0012; 0.0032 0.6677 0.2531; 0.1650 0.9159 0.2505; 0.9994 0.4999 0.5011; 0.1615 0.7538 0.5031; 0.0005 0.6660 0.7511; 0.1662 0.9178 0.7517; 0.3326 0.0010 0.0037; 0.4965 0.2510 0.0000; 0.3314 0.1680 0.2501; 0.4957 0.4107 0.2555; 0.5006 0.2462 0.5020; 0.3315 0.1651 0.7506; 0.3305 0.4983 0.0018; 0.5001 0.7525 0.9969; 0.5050 0.9232 0.2507; 0.5081 0.7552 0.5019; 0.5000 0.9193 0.7489; 0.8332 0.2497 0.0014; 0.6662 0.1660 0.2503; 0.6723 0.0019 0.5050; 0.8332 0.2502 0.4996; 0.6668 0.1693 0.7514; 0.8337 0.4166 0.7522; 0.6633 0.4989 0.9946; 0.8386 0.7480 0.0033; 0.8353 0.9175 0.2510; 0.6685 0.5010 0.5007; 0.8348 0.7503 0.4995; 0.6703 0.6687 0.7524; 0.8375 0.9144 0.7510", "Cr": "0.3328 0.9974 0.4915; 0.4934 0.4201 0.7407; 0.3440 0.6647 0.2498; 0.3307 0.5091 0.4945; 0.3354 0.6598 0.7444; 0.6711 0.0003 0.9904; 0.8295 0.4182 0.2433; 0.6635 0.6644 0.2427", "N": "0.0010 0.0007 0.1927; 0.1639 0.2476 0.1920; 0.9985 0.1663 0.4438; 0.1607 0.4119 0.4426; 0.9998 0.0010 0.6939; 0.1642 0.2476 0.6941; 0.9978 0.1659 0.9428; 0.1647 0.4147 0.9433; 0.0031 0.5026 0.1926; 0.1645 0.7522 0.1925; 0.0009 0.6653 0.4444; 0.1546 0.9161 0.4414; 0.9986 0.4988 0.6933; 0.1606 0.7542 0.6934; 0.0022 0.6643 0.9426; 0.1686 0.9175 0.9441; 0.3333 0.0011 0.1984; 0.4991 0.2476 0.1926; 0.3321 0.1720 0.4412; 0.5046 0.4121 0.4471; 0.3322 0.9992 0.6914; 0.4988 0.2424 0.6920; 0.3310 0.1663 0.9435; 0.4961 0.4175 0.9419; 0.3305 0.4880 0.1945; 0.5040 0.7625 0.1890; 0.3351 0.6809 0.4469; 0.5144 0.9188 0.4420; 0.3214 0.4955 0.6905; 0.5107 0.7556 0.6923; 0.3338 0.6654 0.9496; 0.4931 0.9177 0.9404; 0.6708 0.0021 0.1903; 0.8343 0.2447 0.1930; 0.6683 0.1661 0.4430; 0.8331 0.4167 0.4407; 0.6708 0.0015 0.6997; 0.8331 0.2515 0.6925; 0.6635 0.1760 0.9422; 0.8333 0.4171 0.9465; 0.6594 0.4941 0.1907; 0.8412 0.7527 0.1940; 0.6680 0.6661 0.4422; 0.8339 0.9171 0.4440; 0.6752 0.5044 0.6927; 0.8356 0.7497 0.6920; 0.6685 0.6671 0.9470; 0.8451 0.9093 0.9418"}}, "notes_on_the_results": {"doubts": ["In r²SCAN+rVV10 and r²SCAN the wurtzite phase's gap is under 0.6 eV, where a functional's error in the gap can weigh heavily on the responses.", "The wurtzite phase's softest strain has a modulus of 63 GPa in r²SCAN+rVV10, 60 GPa in r²SCAN and 30 GPa in HSE06, so the constants d that involve it are uncertain."]}, "run_times": ["one phase's search with PET-MAD, and its r²SCAN+rVV10 relaxations in our DFT code (96 atoms): 1,503 s on 4 vCPUs (AMD EPYC).", "one phase's search with PET-MAD, and its r²SCAN+rVV10 relaxations in our DFT code (96 atoms): 1,165 s on 8 vCPUs (AMD EPYC).", "r²SCAN+rVV10 relaxations and responses to fields and strains, for 1 phase, in our DFT code (96 atoms): 295 s on one H200.", "the phases relaxed again in r²SCAN, in our DFT code, with steps from PET-MAD (96 atoms): 155 s on 4 vCPUs (AMD EPYC).", "r²SCAN relaxations and responses to fields and strains, for 1 phase, in our DFT code (96 atoms): 183 s on one H200.", "the phases relaxed again in PBEsol, in our DFT code, with steps from PET-MAD (96 atoms): 372 s on 4 vCPUs (AMD EPYC).", "PBEsol relaxations and responses to fields and strains, for 1 phase, in our DFT code (96 atoms): 16 s on one H200.", "the phases relaxed again in LDA, in our DFT code, with steps from PET-MAD (96 atoms): 250 s on 4 vCPUs (AMD EPYC).", "LDA relaxations and responses to fields and strains, for 1 phase, in our DFT code (96 atoms): 14 s on one H100.", "HSE06 relaxations and responses to fields and strains, for 1 phase, in our DFT code (96 atoms): 775 s on one H100."]}